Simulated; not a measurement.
{"formula": "Ca4Bi2O9", "space_group": "P2_1/c", "property": "electric field gradients and quadrupole couplings", "method": {"name": "r²SCAN", "program": "dft", "known_error": "In our tests on 74 crystals, 83 quadrupole couplings of various elements lay typically 10% from the measured ones, and within 25% four times in five, though small ones can be far off."}, "notes": ["The gradients are for atoms at rest. Vzz is the tensor's principal value of largest size. A coupling is the size of eQVzz/h, for the isotope's tabulated quadrupole moment Q (Stone, IAEA, INDC(NDS)-0833, 2021, and for Bi arXiv:2503.19488). A site's number counts its element's sites in the structure's order. The gradients are calculated with harder PAW data than usual, which can change the gradients at elements other than Bi by about a tenth.", "Spin–orbit coupling is left out, which can move the gradients at and beside Bi. In our tests it moved some heavy elements' by next to nothing, and Bi's in Bi₂Se₃ by over half.", "The remaining notes are on the crystal's structure and ground state.", "The gap in r²SCAN is typically 20 to 30% too narrow, by our tests."], "caution": "Some of these results are doubtful; see the notes after them.", "values": {"sites": {"Ca1": {"Vzz_1e21_V_per_m2": -3.11, "asymmetry": 0.57, "isotope": "43Ca", "quadrupole_coupling_size_MHz": 3.06, "highest_NQR_line_MHz": 0.634}, "Ca2": {"Vzz_1e21_V_per_m2": 1.55, "asymmetry": 0.63, "isotope": "43Ca", "quadrupole_coupling_size_MHz": 1.53, "highest_NQR_line_MHz": 0.314}, "Ca3": {"Vzz_1e21_V_per_m2": -1.9, "asymmetry": 0.87, "isotope": "43Ca", "quadrupole_coupling_size_MHz": 1.87, "highest_NQR_line_MHz": 0.369}, "Ca4": {"Vzz_1e21_V_per_m2": -3.58, "asymmetry": 0.55, "isotope": "43Ca", "quadrupole_coupling_size_MHz": 3.53, "highest_NQR_line_MHz": 0.732}, "Bi1": {"Vzz_1e21_V_per_m2": 56.1, "asymmetry": 0.01, "Vzz_axis": "towards a neighbouring O", "isotope": "209Bi", "quadrupole_coupling_size_MHz": 572, "highest_NQR_line_MHz": 95.4}, "Bi2": {"Vzz_1e21_V_per_m2": -7.31, "asymmetry": 0.98, "isotope": "209Bi", "quadrupole_coupling_size_MHz": 74.6, "highest_NQR_line_MHz": 11.4}, "Bi3": {"Vzz_1e21_V_per_m2": -23.5, "asymmetry": 0.27, "Vzz_axis": "towards a neighbouring O", "isotope": "209Bi", "quadrupole_coupling_size_MHz": 240, "highest_NQR_line_MHz": 39.8}, "O1": {"Vzz_1e21_V_per_m2": 10.6, "asymmetry": 0.2, "isotope": "17O", "quadrupole_coupling_size_MHz": 6.59, "highest_NQR_line_MHz": 1.96}, "O2": {"Vzz_1e21_V_per_m2": 11.9, "asymmetry": 0.12, "isotope": "17O", "quadrupole_coupling_size_MHz": 7.36, "highest_NQR_line_MHz": 2.2}, "O3": {"Vzz_1e21_V_per_m2": 10.7, "asymmetry": 0.23, "isotope": "17O", "quadrupole_coupling_size_MHz": 6.61, "highest_NQR_line_MHz": 1.96}, "O4": {"Vzz_1e21_V_per_m2": 8.86, "asymmetry": 0.21, "isotope": "17O", "quadrupole_coupling_size_MHz": 5.49, "highest_NQR_line_MHz": 1.63}, "O5": {"Vzz_1e21_V_per_m2": 9.18, "asymmetry": 0.22, "isotope": "17O", "quadrupole_coupling_size_MHz": 5.68, "highest_NQR_line_MHz": 1.69}, "O6": {"Vzz_1e21_V_per_m2": 11.5, "asymmetry": 0.37, "isotope": "17O", "quadrupole_coupling_size_MHz": 7.1, "highest_NQR_line_MHz": 2.08}, "O7": {"Vzz_1e21_V_per_m2": 11.1, "asymmetry": 0.02, "isotope": "17O", "quadrupole_coupling_size_MHz": 6.84, "highest_NQR_line_MHz": 2.05}, "O8": {"Vzz_1e21_V_per_m2": 11.8, "asymmetry": 0.27, "isotope": "17O", "quadrupole_coupling_size_MHz": 7.28, "highest_NQR_line_MHz": 2.15}, "O9": {"Vzz_1e21_V_per_m2": 11.6, "asymmetry": 0.29, "isotope": "17O", "quadrupole_coupling_size_MHz": 7.2, "highest_NQR_line_MHz": 2.13}}}, "structure": {"cell": {"a": 8.156, "b": 5.914, "c": 18.816, "beta": 115}, "sites": [["Ca", "4e", 0.0617, 0.0606, 0.8251], ["Ca", "4e", 0.1614, 0.5005, 0.1686], ["Ca", "4e", 0.2386, 0.5554, 0.0077], ["Ca", "4e", 0.4057, 0.057, 0.1671], ["Bi", "2a", 0, 0, 0], ["Bi", "2b", 0.5, 0, 0], ["Bi", "4e", 0.3323, 0.5073, 0.8366], ["O", "4e", 0.0989, 0.1992, 0.556], ["O", "4e", 0.1502, 0.0676, 0.3818], ["O", "4e", 0.1519, 0.6695, 0.6023], ["O", "4e", 0.1852, 0.1852, 0.2388], ["O", "4e", 0.2025, 0.7029, 0.2782], ["O", "4e", 0.2166, 0.5561, 0.4579], ["O", "4e", 0.465, 0.0535, 0.7008], ["O", "4e", 0.4865, 0.2059, 0.9041], ["O", "4e", 0.4837, 0.2104, 0.563]], "relaxed_in": "r²SCAN", "starting_structure": "a guess, made by putting other elements into another crystal's structure, and relaxing or resizing it with learned potentials"}, "ground_state": {"method": "r²SCAN", "program": "dft", "energy_above_hull_meV_per_atom": 0, "magnetic_order": "none"}, "notes_on_the_results": {"notes": ["By Löwdin's projections, Bi1's p orbital along the axis of Vzz holds 0.57 electrons, and the two across it 0.58 each on average; Bi2's p orbital along the axis of Vzz holds 0.57 electrons, and the two across it 0.56 each on average; Bi3's p orbital along the axis of Vzz holds 0.58 electrons, and the two across it 0.57 each on average. These counts move charge from anions to cations, so they compare only between sites with like neighbours, and to about 0.03 electron. In our tests an imbalance of under 0.2 electron followed the gradient poorly.", "Where the asymmetry is near 1, Vzz's sign and axis say little."]}, "run_times": {"this_property": ["r²SCAN single point with electric field gradients (60 atoms, 60 k-points, 800 eV cutoff): 95 s on 16 vCPUs (Intel Xeon).", "r²SCAN single point (60 atoms, 60 k-points): 58 s on 16 vCPUs (AMD EPYC).", "Together these used 41 vCPU-minutes."]}}